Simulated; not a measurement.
{"formula": "BaLaTi2O6", "space_group": "P4/mmm", "property": "plasma frequency and Fermi velocity", "method": {"name": "r²SCAN+U (U = 1.4 eV on Ti)", "program": "The DFT code and BoltzTraP2 26.3.1", "known_error": "In our tests on 28 metals, its plasma frequencies missed the measured ones by 13% in the median and were mostly too high, most of all in the magnets Fe and FeSn, at 1.7 and 2.6 times the measured."}, "notes": ["BoltzTraP2 interpolated the bands from 165 irreducible k-points. The sums over the Fermi surface are at 300 K, without spin–orbit coupling. The plasma frequency is Drude's, unscreened. All electrons are taken to have one mean free path λ, which isn't calculated. Correlations that make electrons heavier are left out.", "These figures depend on the U, and this method can leave a real Mott insulator metallic.", "These are the figures of the magnetic order that is given, and can change much with that order.", "The remaining notes are on the crystal's structure and ground state.", "r²SCAN+U can choose the wrong magnetic order, or give one to a crystal that really has none.", "A U can give moments to a compound with one d electron that really has none, as it does the metal SrVO₃, and VO₂, whose ions really pair."], "caution": "The crystal's structure or ground state is in some doubt; see the notes after the results.", "values": {"plasma_frequency_eV": 2.71, "rms_fermi_velocity_1e5_m_per_s": 4.39, "resistivity_times_mean_free_path_1e-16_ohm_m2": 29.4, "lowest_plasma_frequency_eV": 2.7, "highest_plasma_frequency_eV": 2.72, "resistivity_times_mean_free_path_along_best_axis_1e-16_ohm_m2": 28.8, "resistivity_times_mean_free_path_along_worst_axis_1e-16_ohm_m2": 30.6, "spin_polarisation_of_current_percent": 100}, "structure": {"cell": {"a": 3.979, "c": 7.919}, "sites": [["Ba", "1a", 0, 0, 0], ["La", "1b", 0, 0, 0.5], ["Ti", "2h", 0.5, 0.5, 0.2529], ["O", "1c", 0.5, 0.5, 0], ["O", "1d", 0.5, 0.5, 0.5], ["O", "4i", 0, 0.5, 0.2676]], "relaxed_in": "r²SCAN+U (U = 1.4 eV on Ti)", "starting_structure": "a calculated one, made by putting other elements into a structure from the Materials Project or the Crystallography Open Database and relaxing it with the learned potential PET-OMat"}, "ground_state": {"method": "r²SCAN+U", "program": "dft", "energy_above_hull_meV_per_atom": 3, "magnetic_order": "ferromagnetic"}, "notes_on_the_results": {"notes": ["The plasma frequency is 2.72 eV in the ab plane and 2.70 along c, with a root mean square of 2.71.", "The resistivity times λ is 28.8 × 10⁻¹⁶ Ω m² in the ab plane and 30.6 along c, with a harmonic mean of 29.4.", "The mean plasma frequency is 2.71 eV for the majority spin and 0.03 eV for the minority spin, which add in squares. In these sums the two spins have 0.18 and 0.00 states per eV and atom. With one relaxation time, the current's spin polarisation is 100%, in favour of the majority spin.", "The remaining notes are on the crystal's structure and ground state.", "The Ti ions lie on a symmetry axis and, by a rough count from the net moment, may have their d level partly filled, and no run started from a Jahn–Teller distortion that alternates from ion to ion. So r²SCAN+U could have missed a gap that needs such a distortion, or an order of the orbitals or charges.", "The crystal comes out as a metal with its U, which suits insulators: a U favours moments, and an order of charges or orbitals that would open a gap can be missed."]}, "run_times": {"this_property": ["r²SCAN+U single point with band energies, 3 runs (10 atoms, 784 k-points, spin-polarised): from 19 s (bands at 165 k-points) to 30 s (bands at 320 k-points) on 16 vCPUs (AMD EPYC), summing to 69 s.", "BoltzTraP2, band interpolation and Boltzmann transport, 2 runs (10 atoms, 10 bands): 3 s (72 irreducible k-points) and 4 s (165 irreducible k-points) on 4 vCPUs (AMD EPYC).", "Together these used 19 vCPU-minutes."]}}